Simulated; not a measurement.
{"series": "ZrO2 with 2n Al on cation sites and n anion vacancies, in a cell of 32 formula units, with the dopants filling adjacent cation planes in turn, normal to the polar phase's c axis, stress-free", "what_changes": "the number n", "about": "These values are gathered from the members' own records, and the series may have further members that aren't given here. A pair of members is compared in the methods that have both. The methods disagree on it if two put it in opposite orders, each by more than any stated margin, and it's otherwise too close to tell if one is within that margin. Signs are counted likewise. A percentage is null where the mean size is within the margin. Agreement between methods doesn't show that they're right.", "quantities": [{"quantity": "the monoclinic (P2₁/c) phase's energy over the polar phase's, in meV per formula unit", "methods_and_checks": ["DFT, from structures that the learned potential PET-MAD proposed. Each semilocal functional has its own relaxations, and any other method is a single point on those of r²SCAN+rVV10. The nearest checks against measurements follow, for r²SCAN+rVV10. The tetragonal phase's energy over the monoclinic's at 0 K, against the heats of that change in hot HfO2 and ZrO2: 28% too high on 2 values (mark 30%); the change is 98% off. This missed our marks. Whether the dopants with which one lab found a high remanent polarisation (Y, La, Sr, Ba, Nd, Sm and Er) favour polar over monoclinic HfO2, at 6.25%, more than those with a low one (Al, Ga, In, Mg, Co and Ni): 42 of 42 pairs go the right way. This met our marks. The order within either group wasn't tested. Which way HfO2's phases move with more Y, Sr, Ba, Mg or Ce, against experiment: 5 of 6 go the right way. This met our marks. The wrong one is Mg's."], "members": [{"member": "n = 0 (Zr32O64)", "r²SCAN+rVV10": -34.2, "r²SCAN": -50.4, "PBEsol": -52.7, "LDA": -39.5, "HSE06": -62.7, "RPA@r²SCAN": -39.3}, {"member": "n = 1 (Zr30Al2O63)", "r²SCAN+rVV10": -24.3, "r²SCAN": -40.0, "PBEsol": -42.6, "LDA": -29.2, "HSE06": -53.9}, {"member": "n = 2 (Zr28Al4O62)", "note": "Its own record lists a doubt. The cell that is listed as the polar phase is strongly distorted, and lies 25% of the way to the tetragonal phase. The cell that is listed as the monoclinic phase is strongly distorted, and lies 27% of the way to the tetragonal phase.", "r²SCAN": -28.7, "PBEsol": -28.5, "LDA": -12.4, "HSE06": -42.3}]}, {"quantity": "the tetragonal (P4₂/nmc) phase's energy over the polar phase's, in meV per formula unit", "methods_and_checks": ["DFT, from structures that the learned potential PET-MAD proposed. Each semilocal functional has its own relaxations, and any other method is a single point on those of r²SCAN+rVV10. The nearest checks against measurements follow, for r²SCAN+rVV10. The tetragonal phase's energy over the monoclinic's at 0 K, against the heats of that change in hot HfO2 and ZrO2: 28% too high on 2 values (mark 30%); the change is 98% off. This missed our marks. Whether the dopants with which one lab found a high remanent polarisation (Y, La, Sr, Ba, Nd, Sm and Er) favour polar over monoclinic HfO2, at 6.25%, more than those with a low one (Al, Ga, In, Mg, Co and Ni): 42 of 42 pairs go the right way. This met our marks. The order within either group wasn't tested. Which way HfO2's phases move with more Y, Sr, Ba, Mg or Ce, against experiment: 5 of 6 go the right way. This met our marks. The wrong one is Mg's."], "members": [{"member": "n = 0 (Zr32O64)", "r²SCAN+rVV10": 26.8, "r²SCAN": 30.4, "PBEsol": 26.0, "LDA": 10.1, "HSE06": 31.7, "RPA@r²SCAN": 24.3}, {"member": "n = 1 (Zr30Al2O63)", "r²SCAN+rVV10": 3.7, "r²SCAN": 8.3, "PBEsol": 5.7, "LDA": -8.9, "HSE06": 11.5}, {"member": "n = 2 (Zr28Al4O62)", "note": "Its own record lists a doubt. The cell that is listed as the polar phase is strongly distorted, and lies 25% of the way to the tetragonal phase. Of the Hf and Zr that could have eight bonds in the tetragonal cell, fewer keep them in r²SCAN (62%) than in r²SCAN+rVV10 (100%). So that cell has distorted there, and part of the difference between the functionals is one of structure.", "PBEsol": -15.0, "LDA": -27.1, "HSE06": -12.8}]}, {"quantity": "the polar phase's gap, in eV", "methods_and_checks": ["DFT, from structures that the learned potential PET-MAD proposed. Each semilocal functional has its own relaxations, and any other method is a single point on those of r²SCAN+rVV10. The gap counts a defect's level. The nearest checks against measurements follow. The HSE06 gap, against a film of Hf0.5Zr0.5O2: 6% too high on 1 value (mark 10%). This met our marks."], "members": [{"member": "n = 0 (Zr32O64)", "r²SCAN+rVV10": 4.4, "r²SCAN": 4.4, "PBEsol": 3.87, "LDA": 3.9, "HSE06": 5.52, "G₀W₀@r²SCAN": 5.76}, {"member": "n = 1 (Zr30Al2O63)", "r²SCAN+rVV10": 4.34, "r²SCAN": 4.36, "PBEsol": 3.84, "LDA": 3.85, "HSE06": 5.48}, {"member": "n = 2 (Zr28Al4O62)", "note": "Its own record lists a doubt. The cell that is listed as the polar phase is strongly distorted, and lies 25% of the way to the tetragonal phase.", "r²SCAN+rVV10": 4.13, "r²SCAN": 4.14, "PBEsol": 3.69, "LDA": 3.71, "HSE06": 5.3}], "agreement": {"margin": 0.03, "all methods": {"on_each_member's_sign": {"agree": 3, "disagree": 0}, "on_each_pair's_order": {"agree": 2, "disagree": 0, "too_close_to_tell": 1}}, "r²SCAN against r²SCAN+rVV10": {"on_each_member's_sign": {"agree": 3, "disagree": 0}, "on_each_pair's_order": {"agree": 3, "disagree": 0}, "mean_difference": 0.01, "mean_absolute_difference_as_percent_of_the_mean_size": 0.2, "mean_absolute_difference_in_changes_between_members_as_percent_of_their_mean_size": 7.4}, "PBEsol against r²SCAN+rVV10": {"on_each_member's_sign": {"agree": 3, "disagree": 0}, "on_each_pair's_order": {"agree": 2, "disagree": 0, "too_close_to_tell": 1}, "mean_difference": -0.49, "mean_absolute_difference_as_percent_of_the_mean_size": 11.4, "mean_absolute_difference_in_changes_between_members_as_percent_of_their_mean_size": 33.3}, "LDA against r²SCAN+rVV10": {"on_each_member's_sign": {"agree": 3, "disagree": 0}, "on_each_pair's_order": {"agree": 3, "disagree": 0}, "mean_difference": -0.47, "mean_absolute_difference_as_percent_of_the_mean_size": 11.0, "mean_absolute_difference_in_changes_between_members_as_percent_of_their_mean_size": 29.6}, "HSE06 against r²SCAN+rVV10": {"on_each_member's_sign": {"agree": 3, "disagree": 0}, "on_each_pair's_order": {"agree": 3, "disagree": 0}, "mean_difference": 1.14, "mean_absolute_difference_as_percent_of_the_mean_size": 26.7, "mean_absolute_difference_in_changes_between_members_as_percent_of_their_mean_size": 18.5}}}, {"quantity": "the barrier to uniform reversal across the cation planes, in meV per formula unit", "methods_and_checks": ["DFT, from structures that the learned potential PET-MAD proposed. Each semilocal functional has its own relaxations, and any other method is a single point on those of r²SCAN+rVV10. A barrier is its top over the starting state, so it leaves out the larger climb from any lower structure on the way. Barriers have no measured values. The nearest checks against measurements follow, for r²SCAN+rVV10. The steepest slope of a uniform reversal's energy against its polarisation, on the route where it's least, against the coercive fields along c of (111) HfO2 films with Ce, Y or Zr: 7.7 times as large on 5 values (mark 50%). This missed our marks. Films switch by nuclei and moving walls."], "members": [{"member": "n = 0 (Zr32O64)", "r²SCAN+rVV10": 129.1, "r²SCAN": 142.4, "PBEsol": 134.8, "LDA": 130.7, "HSE06": 163.8, "RPA@r²SCAN": 144.0}, {"member": "n = 1 (Zr30Al2O63)", "r²SCAN+rVV10": 104.0, "r²SCAN": 116.6, "PBEsol": 108.3, "LDA": 104.1, "HSE06": 135.1}, {"member": "n = 2 (Zr28Al4O62)", "note": "Its own record lists a doubt. The cell that is listed as the polar phase is strongly distorted, and lies 25% of the way to the tetragonal phase.", "r²SCAN": 104.3, "PBEsol": 94.5, "LDA": 91.5, "HSE06": 119.4}]}, {"quantity": "the barrier on the lowest free path found, in meV per formula unit", "methods_and_checks": ["DFT, from structures that the learned potential PET-MAD proposed. Each semilocal functional has its own relaxations, and any other method is a single point on those of r²SCAN+rVV10. A barrier is its top over the starting state, so it leaves out the larger climb from any lower structure on the way. On a free path the rows of atoms needn't reverse in step, so its barrier depends on the cell's size. The main method is r²SCAN+rVV10. The other methods have only the saddle that is highest in the main one. Barriers have no measured values. The nearest checks against measurements follow, for r²SCAN+rVV10. The steepest slope of a uniform reversal's energy against its polarisation, on the route where it's least, against the coercive fields along c of (111) HfO2 films with Ce, Y or Zr: 7.7 times as large on 5 values (mark 50%). This missed our marks. Films switch by nuclei and moving walls."], "members": [{"member": "n = 0 (Zr32O64)", "note": "Its rows are in step at its top.", "r²SCAN+rVV10": 42.2, "r²SCAN": 40.8, "PBEsol": 41.6, "LDA": 38.3, "HSE06": 40.9}, {"member": "n = 1 (Zr30Al2O63)", "note": "Not every route had a reversed state to search towards.", "r²SCAN+rVV10": 28.1, "r²SCAN": 25.2, "PBEsol": 30.1, "LDA": 29.4, "HSE06": 26.7}, {"member": "n = 2 (Zr28Al4O62)", "note": "Not every route had a reversed state to search towards. Its own record lists a doubt. The cell that is listed as the polar phase is strongly distorted, and lies 25% of the way to the tetragonal phase. In LDA no saddle was found near the free path's top, so it has no value there.", "r²SCAN": 69.8, "PBEsol": 55.4, "HSE06": 74.5}]}, {"quantity": "the polarisation that reverses across the cation planes, in μC/cm²", "methods_and_checks": ["DFT, from structures that the learned potential PET-MAD proposed. Each semilocal functional has its own relaxations, and any other method is a single point on those of r²SCAN+rVV10. The nearest checks against measurements follow, for r²SCAN+rVV10. The polarisation by the tetragonal route, against spontaneous ones inferred from Y-doped HfO2 films: 12% off on 3 values (mark 20%). This met our marks. That polarisation, against √3 times the remanent one of (111) HfO2 films with Ce, Y or Zr: 2.1 times as large on 5 values (mark 20%); the changes are 46% off; 2 of 2 go the right way. This missed our marks. A remanent value counts only the part of a film that is polar and switches."], "members": [{"member": "n = 0 (Zr32O64)", "r²SCAN+rVV10": 66.5, "r²SCAN": 67.8, "PBEsol": 66.2, "LDA": 66.1}, {"member": "n = 1 (Zr30Al2O63)", "r²SCAN+rVV10": 69.9, "r²SCAN": 71.5, "PBEsol": 69.1, "LDA": 68.9}, {"member": "n = 2 (Zr28Al4O62)", "note": "Its own record lists a doubt. The cell that is listed as the polar phase is strongly distorted, and lies 25% of the way to the tetragonal phase.", "r²SCAN": 76.2, "PBEsol": 74.0, "LDA": 74.2}]}]}